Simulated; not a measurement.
{"formula": "FeIr2Al8", "space_group": "Immm", "property": "electric field gradients and quadrupole couplings", "method": {"name": "r²SCAN", "program": "dft", "known_error": "These runs use the DFT code's usual PAW data, as the ground state did."}, "notes": ["The gradients are for atoms at rest. Vzz is the tensor's principal value of largest size. A coupling is the size of eQVzz/h, for the isotope's tabulated quadrupole moment Q (Stone, IAEA, INDC(NDS)-0833, 2021). A site's number counts its element's sites in the structure's order.", "Spin–orbit coupling is left out, which can move the gradients at and beside Ir. In our tests it moved some heavy elements' by next to nothing, and Bi's in Bi₂Se₃ by over half.", "The gradients are those of the magnetic state, whose order, uneven filling of the orbitals or slight distortion can give a site a gradient or an asymmetry that the structure's symmetry forbids. Where it makes a site's atoms differ, the largest is given. An NQR line leaves out the hyperfine field of that order, which would split it.", "The remaining notes are on the crystal's structure and ground state.", "r²SCAN puts the magnetic metals Cr, Fe and Co too low in energy beside many of their compounds, so one that has been made can seem unstable, most of all where that element is among its competing phases.", "r²SCAN can give a metal moments that are too large, or that the real one lacks, and can choose the wrong order."], "caution": "Some of these results are doubtful; see the notes after them.", "values": {"sites": {"Fe": {"Vzz_1e21_V_per_m2": -3.42, "asymmetry": 0.14}, "Ir": {"Vzz_1e21_V_per_m2": -11.8, "asymmetry": 0.41, "Vzz_axis": "along b", "isotope": "191Ir", "quadrupole_coupling_size_MHz": 232, "highest_NQR_line_MHz": 119}, "Al1": {"Vzz_1e21_V_per_m2": -2.76, "asymmetry": 0.31, "isotope": "27Al", "quadrupole_coupling_size_MHz": 9.78, "highest_NQR_line_MHz": 2.88}, "Al2": {"Vzz_1e21_V_per_m2": 4.07, "asymmetry": 0.56, "isotope": "27Al", "quadrupole_coupling_size_MHz": 14.4, "highest_NQR_line_MHz": 4.11}, "Al3": {"Vzz_1e21_V_per_m2": 1.6, "asymmetry": 0.47, "isotope": "27Al", "quadrupole_coupling_size_MHz": 5.67, "highest_NQR_line_MHz": 1.63}}}, "structure": {"cell": {"a": 4.044, "b": 7.409, "c": 10.76}, "sites": [["Fe", "2a", 0, 0, 0], ["Ir", "4i", 0, 0, 0.2976], ["Al", "4h", 0, 0.1813, 0.5], ["Al", "4j", 0.5, 0, 0.1357], ["Al", "8l", 0, 0.2804, 0.1584]], "relaxed_in": "r²SCAN", "starting_structure": "a calculated one from the Alexandria database"}, "ground_state": {"method": "r²SCAN", "program": "dft", "energy_above_hull_meV_per_atom": 42, "magnetic_order": "antiferromagnetic"}, "notes_on_the_results": {"notes": ["By Löwdin's projections in the DFT code, Ir's d orbitals hold 8.20 electrons, and dxy + dx²−y² − (dxz + dyz)/2 − dz² is −0.01, with z along the axis of Vzz. These counts move charge from anions to cations, so they compare only between sites with like neighbours, and to about 0.03 electron. A positive imbalance makes Vzz more positive, but uneven p orbitals, which aren't counted, often outweigh it.", "The gradient at Ir is less sure than the known error says.", "At Fe, Al1, Al2 and Al3, a coarser mesh of k-points may change the gradient by up to a quarter, or by 0.04 × 10²¹ V/m² where it is small."]}, "run_times": {"this_property": ["r²SCAN single point with electric field gradients (22 atoms, 648 k-points, spin-polarised): 67 s on 16 vCPUs (Intel Xeon).", "r²SCAN single point with electric field gradients on a coarser k-mesh as a check (22 atoms, 300 k-points, spin-polarised): 75 s on 16 vCPUs (Intel Xeon).", "r²SCAN single point (22 atoms, 300 k-points, spin-polarised): 35 s on 16 vCPUs (AMD EPYC).", "Together these used 47 vCPU-minutes."]}}